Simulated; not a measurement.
{"formula": "Cu2NiPaO6", "space_group": "C2/c", "property": "orbital make-up of the electronic states", "method": {"name": "r²SCAN+U (U = 3 eV on Cu and 2.4 eV on Ni), with Löwdin's projections of the states", "program": "our DFT code", "known_error": "In our tests on eleven compounds of Cr to Ni, VASP's U, which acts on other orbitals than our DFT code's, gave the d states 1 to 9 points more of the valence edge, in one made the lowest empty state another band's, and moved the d states' centre up by up to 0.4 eV and the anion's p down by up to 0.6 in the five where those were compared, while another choice of orbitals often changes a share by 10 to 60% of itself."}, "notes": ["Our DFT code projects the states on free atoms' orbitals, made orthogonal by Löwdin's method, and our own script averages over energy, so counts and shares are approximate.", "A shell's centre is the mean energy of the middle 80% of its filled states, over all its element's atoms, and its marks are the means around their 10% and 90% points. Its count includes its share of the bonds, so a formally empty shell has one too.", "What a shell has below the lowest energy that is counted, as in the 2s bands of N, O and F, is left out, so its count can be short.", "Energies are from the valence-band top, and states are counted down to −12 eV. A shell may have gaps between its marks, so its centre is a mean and needn't be a level. Weight in a distant band can pull a mark far out, and the centre too.", "The U lowers the filled states of the shell that it acts on and raises the empty ones, so these figures depend on its size.", "In reality the 5f states of Pa are much changed by spin–orbit coupling and by correlation, which are left out, so their figures are only a rough guide.", "The shares of the highest filled and the lowest empty state are means over any states that are degenerate with them. Those within 0.3 eV can differ, since a flatter band nearby can outweigh that state.", "The rest of the states lies in shells that aren't named, such as most elements' outer s, or in no orbital, as between the atoms. Most metals' empty p shells aren't projected on, so their neighbours' counts and shares take in part of that weight.", "The d shell of Pa is wide enough to take in part of the neighbours' states, so its weight in the filled states can be too high.", "The remaining notes are on the crystal's structure and ground state.", "Few compounds of Pa have been made, so a missing competing phase is likelier than usual.", "In our tests on ten oxides and oxychlorides of divalent Cu, the gap in r²SCAN with a U missed measured ones by 0.4 eV on average, and was from 1.0 too narrow to 0.4 too wide.", "r²SCAN+U can choose the wrong magnetic order, or give one to a crystal that really has none.", "Where Cu is beyond divalent, the gap and the moments can be false: r²SCAN with a U gave both to LaCuO₃, whose films are paramagnetic metals (Wang et al., arXiv:2504.07369, 2025)."], "caution": "The crystal's structure or ground state is in some doubt; see the notes after the results.", "structure": {"cell": {"a": 10.195, "b": 8.274, "c": 5.227, "beta": 95.09}, "sites": [["Cu", "8f", 0.2502, 0.1294, 0.2995], ["Ni", "4e", 0, 0.4257, 0.25], ["Pa", "4e", 0, 0.8395, 0.25], ["O", "8f", 0.1026, 0.4065, 0.9141], ["O", "8f", 0.1216, 0.0461, 0.051], ["O", "8f", 0.1203, 0.2758, 0.4445]], "relaxed_in": "r²SCAN+U (U = 3 eV on Cu and 2.4 eV on Ni)", "starting_structure": "a calculated one from the Alexandria database"}, "values": {"filled_shells": {"Cu 3d": {"electrons_per_atom": 9.2, "centre_eV": -3.55, "lower_mark_eV": -5.6, "upper_mark_eV": -1.5}, "Ni 3d": {"electrons_per_atom": 8.1, "centre_eV": -3.37, "lower_mark_eV": -5.6, "upper_mark_eV": -1.3}, "Pa 6d": {"electrons_per_atom": 1.5, "centre_eV": -4.14, "lower_mark_eV": -6.2, "upper_mark_eV": -1.6}, "Pa 5f": {"electrons_per_atom": 1.4, "centre_eV": -2.48, "lower_mark_eV": -4.9, "upper_mark_eV": -0.8}, "O 2p": {"electrons_per_atom": 4.9, "centre_eV": -3.06, "lower_mark_eV": -5.7, "upper_mark_eV": -0.8}}, "shares_within_0.3_eV_of_the_valence_band_top_percent": {"O 2p": 68, "Cu 3d": 17, "Ni 3d": 8, "Pa 5f": 3, "Pa 6d": 1, "the rest": 4}, "shares_within_0.3_eV_of_the_conduction_band_bottom_percent": {"O 2p": 56, "Ni 3d": 31, "Cu 3d": 5, "Pa 5f": 3, "Pa 6d": 1, "the rest": 4}, "shares_of_the_highest_filled_state_percent": {"O 2p": 71, "Cu 3d": 17, "Ni 3d": 5, "Pa 5f": 4, "the rest": 3}, "shares_of_the_lowest_empty_state_percent": {"O 2p": 52, "Ni 3d": 30, "Cu 3d": 7, "Pa 5f": 3, "Pa 6d": 3, "the rest": 5}}, "ground_state": {"method": "r²SCAN+U", "program": "our DFT code", "energy_above_hull_meV_per_atom": 89, "magnetic_order": "antiferromagnetic"}, "notes_on_the_results": {"notes": ["The remaining notes are on the crystal's structure and ground state.", "Against the structure on which the magnetic orders were first compared, the lowest one's relaxation strains the crystal by up to 2.3% and shifts atoms by up to 0.12 Å.", "The electrons with a U may settle in several states, and this is the lowest that a search found in this cell."]}, "run_times": {"this_property": ["Our DFT code, r²SCAN+U single point with density of states (40 atoms, 72 k-points, 462-point k-mesh for the density of states, spin-polarised): 7.6 min on 16 vCPUs (Intel Xeon)."]}}